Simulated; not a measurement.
{"formula": "RbAlThTe4", "space_group": "P2_1/m", "property": "Bader charges", "method": {"name": "r²SCAN+rVV10, with Bader's analysis of the density", "program": "our DFT code", "known_error": "In our tests on over 100 crystals, our DFT code's and VASP's mean charges of an element differed by 0.01 e in the median, and by about 0.3 e at most, in perchlorates, where our DFT code's match a calculation with all the electrons."}, "notes": ["Sites are numbered by element in the order of the structure's list, and are given only where an element's atoms differ by 0.05 e or more.", "A Bader charge is not an oxidation state: in a salt it's usually smaller, and in an alloy it also counts how the atoms share the space.", "Our own script averages the atoms' charges, and gives any maximum of the density on a bond between two like atoms of a non-metal or metalloid to those atoms.", "The values leave out spin–orbit coupling.", "The remaining notes are on the crystal's structure and ground state.", "The gap in r²SCAN+rVV10 is typically 20 to 30% too narrow, by our tests.", "With spin–orbit coupling a gap in r²SCAN+rVV10 is usually too narrow, so it needn't be nearer the real one than the gap without."], "structure": {"cell": {"a": 7.221, "b": 7.543, "c": 9.889, "beta": 109.37}, "sites": [["Rb", "2e", 0.2294, 0.25, 0.0517], ["Al", "2e", 0.776, 0.25, 0.6731], ["Th", "2e", 0.2327, 0.25, 0.5567], ["Te", "2e", 0.5535, 0.25, 0.4079], ["Te", "2e", 0.5835, 0.25, 0.8499], ["Te", "4f", 0.0244, 0.513, 0.7138]], "relaxed_in": "r²SCAN+rVV10", "starting_structure": "a calculated one from the Alexandria database"}, "values": {"mean_charges_e": {"Rb": 0.82, "Al": 2.01, "Th": 2.06, "Te": -1.22}, "charges_of_unlike_sites_e": {"Te1": -1.23, "Te2": -1.26, "Te3": -1.2}, "mean_basin_volumes_Å3": {"Rb": 30.1, "Al": 7.5, "Th": 24.6, "Te": 48.0}}, "ground_state": {"method": "r²SCAN+rVV10", "program": "our DFT code", "energy_above_hull_meV_per_atom": 30, "magnetic_order": "none"}, "run_times": {"this_property": ["Our DFT code, r²SCAN+rVV10 single point with Bader charges (14 atoms, 72 k-points): 24 s on 16 vCPUs (Intel Xeon)."]}}